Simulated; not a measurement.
{"formula": "Ag2CO3", "space_group": "P2_1/m", "property": "point defect", "of": {"defect": "N on O's site", "site": ["O", "2e", 0.9721, 0.25, 0.9607]}, "method": {"name": "HSE06 supercell at one k-point, with the atoms held where r²SCAN left them after a search in PBEsol, and corrected for its size", "program": "VASP 6.6.1, with our DFT code for the band gap and the permittivities, and pydefect 0.10.1 for the correction"}, "notes": ["Only the nearest neighbours are listed, so longer bonds may be left out.", "The remaining notes are on the crystal's structure and ground state.", "r²SCAN puts Cu's and Ag's filled d levels too high, so such a compound's gap is typically 0.8 to 1.5 eV too narrow, and can close."], "caution": "Some of these results are doubtful; see the notes after them.", "structure": {"cell": {"a": 3.182, "b": 9.643, "c": 4.901, "beta": 93.57}, "sites": [["Ag", "4f", 0.2359, 0.0716, 0.2007], ["C", "2e", 0.7958, 0.25, 0.715], ["O", "2e", 0.9721, 0.25, 0.9607], ["O", "4f", 0.2915, 0.6348, 0.4066]], "relaxed_in": "r²SCAN", "starting_structure": "a measured one from the Crystallography Open Database"}, "values": {"host_band_gap_eV": 1.88, "stable_charges": null, "transition_levels": [{"charges": "+1/-1", "above_valence_band_eV": null, "below_conduction_band_eV": null}]}, "ground_state": {"method": "r²SCAN", "program": "our DFT code", "energy_above_hull_meV_per_atom": 0, "magnetic_order": "none"}, "notes_on_the_results": {"notes": ["Charges from +1 to −1 were calculated, in a supercell of 72 atoms whose images lie 9.8 Å apart. There, at one mean-value k-point, away from Γ, VASP relaxed ten defect structures with PBEsol, and then, with r²SCAN, the best at each charge that the defect held. A relaxation stops, often at its first step in the second functional, once it is predicted to gain under 4 meV more in the first or 8 meV in the second, and that gain is counted. One that runs out of steps may have up to 50 meV left. The size correction (after Kumagai and Oba) uses a static permittivity taken as 8.9 to 16.7 by axis. In our DFT code's perturbation theory with r²SCAN a polar vibration is too near zero in frequency to fix the permittivity, and that vibration is taken as real and very soft. Of two sites it is on the one that is lowest at a charge of −1, by 0.21 eV in PBEsol. Its other charges were started only there, and on another site its levels may differ.", "VASP then ran HSE06 on two of the defect's structures and on the perfect cell, with the atoms held. Those are the states that were stable in r²SCAN or might become so, and the hybrid hasn't tested any other charge. The valence-band top is the perfect cell's highest level, moved by r²SCAN's step from its k-point to the true top, and the gap of 1.9 eV is HSE06's by our DFT code.", "As the Fermi level rises through the gap, the defect's charge seems to go from +1 to −1. (+1/−1) isn't settled: at a charge of 0, the search for a trapped hole found only one that has at most a quarter of its orbital on any one atom, and whose depth this method can't give. Whatever that state's energy, the charges +1 and −1 cross 0.44 eV above the valence-band top and 1.44 eV below the conduction-band bottom, so the acceptor level is at least that deep. The charge of +1 may not be stable at all, since the state at a charge of 0 may lie lower.", "Counting from the valence-band top, the study from r²SCAN's energies, in the same gap, has (+1/−1) unsettled at 0.89 eV. Not all of that study's levels are settled.", "At a charge of −1, it has 1 C at 1.32 Å and 2 Ag at 2.09 Å, where O had 1 C at 1.30 Å and 2 Ag at 2.22 Å. At a charge of +1, it has 1 C at 1.32 Å and 2 Ag at 2.06 Å, where O had 1 C at 1.30 Å and 2 Ag at 2.22 Å."], "on_the_method": {"known_error": "Only two deep acceptors' levels were checked, which were 0.06 and 0.13 eV deeper than measured."}}, "run_times": {"this_property": ["Our DFT code, r²SCAN single point (12 atoms, 56 k-points): 8 s on 4 vCPUs (Intel Xeon 6975P-C).", "Our DFT code, HSE06 single point with band energies (12 atoms, 108 k-points, bands at 5 k-points): 65 s on 16 vCPUs (AMD EPYC).", "Our DFT code, r²SCAN single point with band energies (12 atoms, 135 k-points, bands at 4 k-points): 7 s on 4 vCPUs (Intel Xeon).", "Our DFT code, r²SCAN DFPT Γ-point phonons, permittivity and Born charges with their ground state (12 atoms, 96 k-points, further k-points of its own for the field's response): 5.8 min on 4 vCPUs (Intel Xeon Platinum 8375C).", "Our DFT code, r²SCAN DFPT Γ-point phonons with their ground state (12 atoms, 432 k-points): 5 s on one H100 GPU.", "pydefect, finite-size charge corrections, 19 runs: 2 to 5 s each on 4 vCPUs (AMD EPYC), summing to 46 s.", "Its runs, timed or not, include those on the perfect crystal, and the semilocal search for the defect's structures."]}}